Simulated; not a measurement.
{"series": "adsorption of a growth species, as the reaction changes (crystal: AlAs; face: (001)-c(4×4)β; cover: none)", "what_changes": "the reaction", "about": "These values are gathered from the members' own records, and the series may have further members that aren't given here. A pair of members is compared in the methods that have both. The methods disagree on it if two put it in opposite orders, each by more than any stated margin, and it's otherwise too close to tell if one is within that margin. Signs are counted likewise. A percentage is null where the mean size is within the margin. Agreement between methods doesn't show that they're right.", "quantities": [{"quantity": "the adsorption energy, in eV", "methods_and_checks": ["Plane-wave PAW DFT on slabs in VASP 6.6.1, with no zero-point terms. A learned potential proposed the structures, r²SCAN+rVV10 converged them, and any other method is a single point on those. This sort of step hasn't been checked against measurements. Where 17 of our saddles' energies from the gas were set against experiments, mostly for small molecules on silicon and metals, r²SCAN+rVV10 was off by 0.38 eV on average (70% of their mean size), and too low in 16. On the same structures the error was 0.30 eV (55%) in rev-vdW-DF2, 0.28 eV (51%) in RPBE. These checks, and any counts of repeated searches, are from calculations in our DFT code, another code. On our DFT code's structures for 81 cases, VASP's barriers and energies differed from that code's by a mean 0.016 eV in r²SCAN+rVV10 (1.4% of their mean size), by 0.009 eV or less in HSE06-D3(BJ) and RPBE (under 1%), and by 0.031 eV in rev-vdW-DF2 (3%). In the 38 quickest of 64 cases that were repeated whole, r²SCAN+rVV10's values differed by a median 0.013 eV (1%). But three of those searches ended with another path or site, and had values up to fourfold, or 1.5 eV, apart. RPBE has no dispersion term, so can put a state that dispersion binds, as it does a large adsorbed molecule, far too high. The methods' agreement is therefore also counted without it."], "members": [{"member": "As₄(g) → As₄*", "r²SCAN+rVV10": -0.58, "HSE06-D3(BJ)": -0.95, "rev-vdW-DF2": -0.53, "RPBE": 0.25}, {"member": "GaCH₃(g) → GaCH₃*", "note": "Its own record lists a doubt. It opens a bond of the surface's as it binds.", "r²SCAN+rVV10": -2.24, "HSE06-D3(BJ)": -2.29, "rev-vdW-DF2": -1.8, "RPBE": -1.25}, {"member": "GaCl(g) → GaCl*", "note": "Its own record lists a doubt. It opens a bond of the surface's as it binds.", "r²SCAN+rVV10": -1.33, "HSE06-D3(BJ)": -1.4, "rev-vdW-DF2": -0.91, "RPBE": -0.3}, {"member": "InCH₃(g) → InCH₃*", "note": "Its own record lists a doubt. It opens a bond of the surface's as it binds.", "r²SCAN+rVV10": -1.99, "HSE06-D3(BJ)": -2.16, "rev-vdW-DF2": -1.58, "RPBE": -0.96}, {"member": "InCl(g) → InCl*", "note": "Its own record lists a doubt. It opens a bond of the surface's as it binds.", "r²SCAN+rVV10": -1.04, "HSE06-D3(BJ)": -1.26, "rev-vdW-DF2": -0.64, "RPBE": -0.04}, {"member": "P₂(g) → P₂*", "note": "Its own record lists a doubt. It opens a bond of the surface's as it binds.", "r²SCAN+rVV10": -1.46, "HSE06-D3(BJ)": -1.8, "rev-vdW-DF2": -1.3, "RPBE": -0.59}, {"member": "Sb₂(g) → Sb₂*", "note": "Its own record lists a doubt. It opens a bond of the surface's as it binds.", "r²SCAN+rVV10": -2.65, "HSE06-D3(BJ)": -3.15, "rev-vdW-DF2": -2.39, "RPBE": -1.48}], "agreement": {"margin": 0.03, "all methods but RPBE": {"on_each_member's_sign": {"agree": 7, "disagree": 0}, "on_each_pair's_order": {"agree": 21, "disagree": 0}}, "all methods": {"on_each_member's_sign": {"agree": 6, "disagree": 1}, "on_each_pair's_order": {"agree": 21, "disagree": 0}}, "HSE06-D3(BJ) against r²SCAN+rVV10": {"on_each_member's_sign": {"agree": 7, "disagree": 0}, "on_each_pair's_order": {"agree": 21, "disagree": 0}, "mean_difference": -0.246, "mean_absolute_difference_as_percent_of_the_mean_size": 15.2, "mean_absolute_difference_in_changes_between_members_as_percent_of_their_mean_size": 22.9}, "rev-vdW-DF2 against r²SCAN+rVV10": {"on_each_member's_sign": {"agree": 7, "disagree": 0}, "on_each_pair's_order": {"agree": 21, "disagree": 0}, "mean_difference": 0.306, "mean_absolute_difference_as_percent_of_the_mean_size": 19.0, "mean_absolute_difference_in_changes_between_members_as_percent_of_their_mean_size": 19.8}, "RPBE against r²SCAN+rVV10": {"on_each_member's_sign": {"agree": 6, "disagree": 1}, "on_each_pair's_order": {"agree": 21, "disagree": 0}, "mean_difference": 0.989, "mean_absolute_difference_as_percent_of_the_mean_size": 61.3, "mean_absolute_difference_in_changes_between_members_as_percent_of_their_mean_size": 14.9}}}]}